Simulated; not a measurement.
{"material": "VNi₃ on GaAs(110)", "family": "metallic compounds on III–V and II–VI semiconductors", "design": {"semiconductor": "GaAs", "face": "(110)", "contact": "VNi3"}, "name": "VNi₃ on GaAs(110)", "semiconductor": "GaAs", "semiconductor_face": "(110)", "contact": "VNi3", "contact_structure": "relaxed from COD 1537762", "contact_space_group": "I4/mmm", "spin": "none, so any magnetic order is left out", "terminating_element": null, "segregated_element": null, "method": "Periodic cells of alternating semiconductor and contact, each with two interfaces and its own orientation of the contact, which takes the strain. The learned potential PET-MAD chose each cell's endings and arrangement. Our DFT code then relaxed all but the semiconductor's middle in r²SCAN (PAW, 480 eV). A barrier joins r²SCAN's Fermi level to the bulk's HSE06 band edges through the electrostatic potential in that middle, with spin–orbit coupling in the valence edge. It and the interface energy are means of the cell's two interfaces. The interface energy is against the bulk semiconductor and the strained contact, whose strain energy is the learned potential's, at the chemical potentials given, which are in the middle of any range that is left free, and against the pure element for any added atoms. That with no reservoir has each cell at the potentials that favour it least, of those that the two crystals allow. A relaxation has settled once its forces are under 0.12 eV/Å and the next step promises under 0.03 eV, or once they are under 0.35 eV/Å and two steps have gained under 0.03 eV.", "check_against_measurements": {"summary": "This method failed its comparison with measurements on such contacts. Against 47 published barriers of cleanly laid contacts on III–V crystals, nearly all pure metals and two on an antimony-covered face, it was 0.30 eV off (root mean square), and 0.19 eV too low on average. The difference between two contacts on one crystal was 0.22 eV off, which is worse than the 0.17 eV of predicting none, though the difference between two semiconductors under one metal did beat that. These compounds, the ordered alloys and interface energies are unchecked. So these values are this method's, and aren't known to be a real contact's.", "properties": {}}, "notes": ["arsenic's chemical potential is against its layers as r²SCAN relaxed them, which lie much further apart than in grey arsenic", "every interface is clean and at 0 K; the search lets the outer 3 to 4 Å of each crystal mix, which for a reactive metal can take up most or all of the contact, as that may be only 11 Å thick", "the search is short and can miss the lowest arrangement, and the barriers have no image lowering or band bending", "the k-mesh is shifted to leave out the zone's centre, so states at a band's very edge aren't sampled; a negative barrier means that the Fermi level lies in the band, and its size is rough", "VASP supplied the band edges' small steps from the k-mesh to the true extrema, and the spin–orbit shift"], "electron_barrier_eV": 0.63, "hole_barrier_eV": 0.59, "hse06_band_gap_eV": 1.23, "interface_energy_J_per_m2": 0.93, "interface_energy_with_no_reservoir_J_per_m2": 1.06, "values_are": "means over the cells", "cells_without_a_result": 0, "barrier_standard_error_eV": 0.1, "barrier_standard_error_is": "from the 0.14 eV by which such a contact's cells usually scatter", "chemical_potentials_against_the_elements_eV": {"Ga": -0.45, "As": -0.45, "V": -0.45, "Ni": -0.15}, "cells": [{"contact_face": "(101)", "contact_strains_percent": [2.6, -0.1], "area_angstrom2": 113.7, "formula": "As64Ga65Ni103V32", "electron_barrier_eV": 0.58, "hole_barrier_eV": 0.65, "interface_energy_J_per_m2": 0.89, "k_mesh": [4, 2, 1], "largest_force_eV_per_angstrom": 0.088, "relaxation_settled": true, "thickest_mixed_layer_angstrom": 0.0, "contact_atoms": 135, "contact_atoms_over_3.6_angstrom_from_the_semiconductors": 73, "structure_from_the_learned_potential": {"lattice_angstrom": [[-8.019, 5.671, 0.0], [-4.01, -11.341, 0.0], [2.014, -7.333, 38.436]], "species": ["Ni", "Ni", "Ni", "Ni", "Ni", "Ni", "Ni", "Ni", "Ni", "Ni", "Ni", "Ni", "Ni", "Ni", "Ni", "Ni", "V", "V", "V", "V", "V", "V", "V", "V", "Ni", "Ni", "Ni", "Ni", "Ni", "Ni", "Ni", "Ni", "Ni", "Ni", "Ni", "Ni", "Ni", "Ga", "Ni", "Ni", "As", "Ga", "Ga", "As", "As", "Ga", "Ga", "As", "Ga", "As", "As", "As", "As", "As", "Ga", "Ga", "Ga", "Ga", "Ga", "Ga", "Ga", "Ga", "Ga", "As", "As", "As", "As", "As", "Ga", "As", "Ga", "As", "Ga", "As", "Ga", "As", "Ga", "As", "Ga", "As", "Ga", "As", "Ga", "As", "Ga", "As", "Ga", "As", "Ga", "As", "Ga", "As", "Ga", "As", "Ga", "As", "Ga", "As", "Ga", "As", "Ga", "As", "Ga", "As", "Ga", "As", "Ga", "As", "Ga", "As", "Ga", "As", "Ga", "As", "Ga", "As", "Ga", "As", "Ga", "As", "Ga", "As", "Ga", "As", "Ga", "As", "Ga", "As", "Ga", "As", "Ga", "As", "Ga", "As", "Ga", "As", "Ga", "As", "As", "As", "As", "As", "As", "Ga", "Ga", "Ga", "Ga", "Ga", "Ga", "Ga", "As", "Ga", "As", "Ga", "Ga", "As", "As", "As", "As", "As", "As", "Ga", "Ga", "As", "Ga", "Ga", "As", "Ga", "Ni", "Ni", "Ni", "Ni", "Ni", "Ni", "Ni", "Ni", "Ni", "Ni", "Ni", "Ni", "Ni", "Ni", "Ni", "Ni", "V", "V", "V", "V", "V", "V", "V", "V", "Ni", "Ni", "Ni", "Ni", "Ni", "Ni", "Ni", "Ni", "Ni", "Ni", "Ni", "Ni", "Ni", "Ni", "Ni", "Ni", "Ni", "Ni", "Ni", "Ni", "Ni", "Ni", "Ni", "Ni", "V", "V", "V", "V", "V", "V", "V", "V", "Ni", "Ni", "Ni", "Ni", "Ni", "Ni", "Ni", "Ni", "Ni", "Ni", "Ni", "Ni", "Ni", "Ni", "Ni", "Ni", "Ni", "Ni", "Ni", "Ni", "Ni", "Ni", "Ni", "Ni", "V", "V", "V", "V", "V", "V", "V", "V", "Ni", "Ni", "Ni", "Ni", "Ni", "Ni", "Ni", "Ni"], "cartesian_positions_angstrom": [[-4.872, 1.542, -16.065], [-3.896, -2.741, -16.035], [-1.373, 0.813, -16.041], [-2.875, -6.986, -15.994], [-8.399, 2.232, -16.005], [-6.386, -6.269, -15.992], [-7.389, -2.033, -15.975], [-9.894, -5.554, -15.978], [-7.938, 4.578, -15.289], [-6.928, 0.303, -15.278], [-8.431, -7.455, -15.286], [-3.448, -0.418, -15.268], [-2.427, -4.659, -15.254], [-4.931, -8.21, -15.261], [-9.45, -3.25, -15.206], [-5.956, -3.936, -15.207], [-6.491, 2.635, -14.565], [-2.958, 1.937, -14.579], [-2.047, -2.334, -14.508], [-5.446, -1.621, -14.489], [-4.496, -5.83, -14.5], [-8.977, -0.909, -14.492], [-11.563, -4.452, -14.489], [-7.956, -5.156, -14.446], [-5.027, 0.724, -13.796], [-1.627, -0.068, -13.74], [-3.062, -7.866, -13.698], [-4.034, -3.572, -13.692], [-8.536, 1.311, -13.68], [-6.461, -7.2, -13.66], [-10.051, -6.368, -13.621], [-7.567, -2.86, -13.585], [-8.166, 3.599, -13.037], [-4.574, 2.956, -13.014], [-2.618, -5.561, -12.924], [-6.866, -0.557, -12.892], [-6.086, -4.886, -12.847], [-9.645, -3.888, -12.661], [-3.745, -1.246, -12.664], [-5.051, -9.151, -12.674], [-7.882, 5.682, -12.271], [-3.198, 1.065, -12.216], [-6.607, 1.854, -12.178], [-8.076, -6.335, -12.204], [-4.557, -6.874, -12.162], [-2.173, -3.173, -12.119], [-5.616, -2.6, -12.037], [-8.857, -1.307, -12.038], [-4.062, -0.445, -10.331], [-5.964, -9.749, -10.12], [-5.984, -4.133, -10.049], [-9.972, -4.11, -10.056], [-2.04, -4.299, -9.971], [-5.978, 1.216, -9.943], [-4.077, -5.662, -9.973], [-8.061, -0.057, -9.94], [-8.024, -5.509, -9.862], [-7.991, 5.899, -9.808], [-6.02, 2.801, -8.042], [-6.045, -8.49, -8.027], [-2.024, -2.835, -7.994], [-5.967, -2.809, -7.974], [-10.014, -2.795, -7.993], [-3.981, -1.405, -8.056], [-8.019, 4.227, -8.041], [-8.034, -7.09, -8.02], [-4.028, -7.101, -8.01], [-8.005, -1.456, -7.968], [-4.01, 0.0, -6.015], [-6.015, -4.253, -6.015], [-8.019, -5.671, -6.015], [-6.015, 1.418, -6.015], [-4.01, -11.341, -6.015], [-2.005, -4.253, -6.015], [-4.01, -5.671, -6.015], [-2.005, 1.418, -6.015], [-8.019, 0.0, -6.015], [-10.024, -4.253, -6.015], [-6.015, -8.506, -4.01], [-4.01, -1.418, -4.01], [-6.015, -2.835, -4.01], [-8.019, -7.088, -4.01], [-10.024, -2.835, -4.01], [-8.019, 4.253, -4.01], [-2.005, -2.835, -4.01], [-4.01, -7.088, -4.01], [-6.015, 2.835, -4.01], [-8.019, -1.418, -4.01], [-4.01, -5.671, -2.005], [-2.005, 1.418, -2.005], [-4.01, 0.0, -2.005], [-6.015, -4.253, -2.005], [-8.019, 0.0, -2.005], [-10.024, -4.253, -2.005], [0.0, 0.0, -2.005], [-2.005, -4.253, -2.005], [-8.019, -5.671, -2.005], [-6.015, 1.418, -2.005], [-2.005, -2.835, 0.0], [-4.01, -7.088, 0.0], [-6.015, -8.506, 0.0], [-4.01, -1.418, 0.0], [-6.015, 2.835, 0.0], [-8.019, -1.418, 0.0], [-10.024, -2.835, 0.0], [-8.019, 4.253, 0.0], [-6.015, -2.835, 0.0], [-8.019, -7.088, 0.0], [0.0, 0.0, 2.005], [-2.005, -4.253, 2.005], [-4.01, -5.671, 2.005], [-6.015, -9.924, 2.005], [-8.019, -5.671, 2.005], [-6.015, 1.418, 2.005], [-8.019, 0.0, 2.005], [-10.024, -4.253, 2.005], [-4.01, 0.0, 2.005], [-6.015, -4.253, 2.005], [-10.024, -2.835, 4.01], [-8.019, 4.253, 4.01], [-2.005, -2.835, 4.01], [-4.01, -7.088, 4.01], [-6.015, -2.835, 4.01], [-8.019, -7.088, 4.01], [-6.015, 2.835, 4.01], [-8.019, -1.418, 4.01], [-6.015, -8.506, 4.01], [-4.01, -1.418, 4.01], [-8.019, 0.0, 6.015], [-10.024, -4.253, 6.015], [0.0, 0.0, 6.015], [-2.005, -4.253, 6.015], [-4.01, 0.0, 6.015], [-6.015, -4.253, 6.015], [-8.019, -5.671, 6.015], [-6.015, 1.418, 6.015], [-4.01, -5.671, 6.015], [-2.005, 1.418, 6.015], [-3.974, -7.224, 7.861], [-7.985, -1.465, 7.958], [-8.043, -7.154, 8.008], [-8.05, 4.314, 8.073], [-4.039, -1.313, 8.15], [-2.042, -2.732, 7.992], [-6.021, -8.522, 7.994], [-6.082, 2.852, 8.032], [-9.966, -2.897, 8.024], [-5.979, -2.86, 8.056], [-3.928, -5.695, 9.665], [-7.952, 0.089, 9.798], [-1.998, -4.245, 9.93], [-8.05, -5.87, 10.073], [-6.003, -4.479, 9.975], [-8.048, 5.751, 10.085], [-4.011, 0.322, 10.085], [-9.952, -4.321, 10.06], [-5.918, -9.675, 10.146], [-6.091, 1.68, 10.266], [-7.52, -1.749, 11.607], [-3.208, -6.913, 11.713], [-8.44, -7.324, 12.275], [-5.264, -8.396, 12.308], [-9.652, -3.374, 12.307], [-8.116, 4.552, 12.344], [-2.582, -4.4, 12.348], [-6.02, -3.937, 12.359], [-3.735, -0.443, 12.452], [-7.184, 0.548, 12.505], [-6.391, 2.724, 12.628], [-9.273, -0.912, 13.071], [-3.321, 1.912, 13.098], [-5.708, -1.612, 13.138], [-4.723, -5.896, 13.176], [-2.172, -2.236, 13.186], [-11.731, -4.562, 13.193], [-8.126, -5.211, 13.2], [-7.784, -2.884, 13.862], [-10.231, -6.46, 13.877], [-3.305, -7.929, 13.898], [-1.799, 0.025, 13.913], [-6.738, -7.178, 13.935], [-4.236, -3.568, 13.944], [-5.279, 0.679, 13.975], [-8.813, 1.408, 13.976], [-8.3, 3.656, 14.697], [-4.833, 2.95, 14.705], [-2.85, -5.565, 14.718], [-9.834, -4.185, 14.737], [-6.327, -4.855, 14.756], [-5.35, -9.129, 14.768], [-7.365, -0.626, 14.772], [-3.835, -1.312, 14.783], [-6.886, 1.739, 15.451], [-9.41, -1.826, 15.469], [-5.889, -2.528, 15.488], [-4.884, -6.797, 15.509], [-11.892, -5.391, 15.51], [-3.387, 1.027, 15.515], [-2.375, -3.228, 15.51], [-8.385, -6.091, 15.518], [-7.947, -3.736, 16.224], [-3.428, -8.718, 16.233], [-1.915, -0.907, 16.233], [-6.428, 4.048, 16.231], [-6.945, -8.001, 16.266], [-4.429, -4.451, 16.256], [-8.95, 0.506, 16.25], [-5.45, -0.198, 16.26], [-2.982, -6.392, 17.01], [-8.486, 2.83, 17.003], [-9.998, -4.981, 17.03], [-7.504, -1.431, 17.02], [-4.995, 2.121, 17.011], [-6.491, -5.686, 17.029], [-3.991, -2.138, 17.035], [-5.487, -9.944, 17.036], [-2.534, -4.08, 17.79], [-8.05, 5.124, 17.801], [-9.561, -2.668, 17.788], [-7.052, 0.891, 17.778], [-8.555, -6.925, 17.809], [-6.053, -3.378, 17.793], [-3.546, 0.168, 17.797], [-5.043, -7.637, 17.802], [-4.6, -5.326, 18.565], [-2.091, -1.776, 18.56], [-3.598, -9.58, 18.57], [-9.11, -0.362, 18.563], [-6.602, 3.187, 18.568], [-8.108, -4.614, 18.561], [-5.606, -1.07, 18.567], [-7.108, -8.875, 18.582], [-3.152, -7.259, 19.332], [-8.657, 1.964, 19.321], [-10.168, -5.842, 19.345], [-7.664, -2.298, 19.334], [-5.153, 1.248, 19.334], [-6.658, -6.553, 19.339], [-4.154, -3.003, 19.329], [-1.648, 0.534, 19.347], [-2.7, -4.931, 20.082], [-8.218, 4.27, 20.113], [-9.723, -3.525, 20.096], [-7.209, 0.025, 20.088], [-8.716, -7.78, 20.117], [-6.212, -4.231, 20.1], [-3.703, -0.69, 20.111], [-5.211, -8.491, 20.115], [-2.26, -2.624, 20.869], [-11.798, -4.77, 20.887], [-9.282, -1.222, 20.859], [-6.76, 2.323, 20.877], [-8.269, -5.477, 20.877], [-5.758, -1.923, 20.867], [-3.26, 1.609, 20.901], [-4.769, -6.178, 20.869], [-4.316, -3.858, 21.63], [-1.817, -0.328, 21.673], [-3.32, -8.134, 21.647], [-8.822, 1.102, 21.619], [-6.331, 4.633, 21.654], [-7.831, -3.17, 21.645], [-5.313, 0.381, 21.653], [-6.821, -7.422, 21.654]]}, "structure_relaxed_in_r2scan": {"lattice_angstrom": [[-8.019, 5.671, 0.0], [-4.01, -11.341, 0.0], [2.017, -7.316, 38.45]], "species": ["Ni", "Ni", "Ni", "Ni", "Ni", "Ni", "Ni", "Ni", "Ni", "Ni", "Ni", "Ni", "Ni", "Ni", "Ni", "Ni", "V", "V", "V", "V", "V", "V", "V", "V", "Ni", "Ni", "Ni", "Ni", "Ni", "Ni", "Ni", "Ni", "Ni", "Ni", "Ni", "Ni", "Ni", "Ga", "Ni", "Ni", "As", "Ga", "Ga", "As", "As", "Ga", "Ga", "As", "Ga", "As", "As", "As", "As", "As", "Ga", "Ga", "Ga", "Ga", "Ga", "Ga", "Ga", "Ga", "Ga", "As", "As", "As", "As", "As", "Ga", "As", "Ga", "As", "Ga", "As", "Ga", "As", "Ga", "As", "Ga", "As", "Ga", "As", "Ga", "As", "Ga", "As", "Ga", "As", "Ga", "As", "Ga", "As", "Ga", "As", "Ga", "As", "Ga", "As", "Ga", "As", "Ga", "As", "Ga", "As", "Ga", "As", "Ga", "As", "Ga", "As", "Ga", "As", "Ga", "As", "Ga", "As", "Ga", "As", "Ga", "As", "Ga", "As", "Ga", "As", "Ga", "As", "Ga", "As", "Ga", "As", "Ga", "As", "Ga", "As", "Ga", "As", "Ga", "As", "As", "As", "As", "As", "As", "Ga", "Ga", "Ga", "Ga", "Ga", "Ga", "Ga", "As", "Ga", "As", "Ga", "Ga", "As", "As", "As", "As", "As", "As", "Ga", "Ga", "As", "Ga", "Ga", "As", "Ga", "Ni", "Ni", "Ni", "Ni", "Ni", "Ni", "Ni", "Ni", "Ni", "Ni", "Ni", "Ni", "Ni", "Ni", "Ni", "Ni", "V", "V", "V", "V", "V", "V", "V", "V", "Ni", "Ni", "Ni", "Ni", "Ni", "Ni", "Ni", "Ni", "Ni", "Ni", "Ni", "Ni", "Ni", "Ni", "Ni", "Ni", "Ni", "Ni", "Ni", "Ni", "Ni", "Ni", "Ni", "Ni", "V", "V", "V", "V", "V", "V", "V", "V", "Ni", "Ni", "Ni", "Ni", "Ni", "Ni", "Ni", "Ni", "Ni", "Ni", "Ni", "Ni", "Ni", "Ni", "Ni", "Ni", "Ni", "Ni", "Ni", "Ni", "Ni", "Ni", "Ni", "Ni", "V", "V", "V", "V", "V", "V", "V", "V", "Ni", "Ni", "Ni", "Ni", "Ni", "Ni", "Ni", "Ni"], "cartesian_positions_angstrom": [[-4.872, 1.543, -16.076], [-3.896, -2.748, -16.048], [-1.366, 0.799, -16.054], [-2.871, -6.988, -16.009], [-8.401, 2.23, -16.011], [-6.39, -6.273, -15.994], [-7.388, -2.034, -15.984], [-9.89, -5.56, -15.977], [-7.938, 4.582, -15.28], [-6.926, 0.31, -15.27], [-8.428, -7.448, -15.288], [-3.452, -0.419, -15.254], [-2.431, -4.657, -15.253], [-4.939, -8.213, -15.276], [-9.441, -3.243, -15.198], [-5.951, -3.94, -15.209], [-6.482, 2.629, -14.559], [-2.959, 1.934, -14.577], [-2.044, -2.337, -14.506], [-5.453, -1.621, -14.488], [-4.499, -5.825, -14.506], [-8.98, -0.89, -14.496], [-11.557, -4.433, -14.499], [-7.958, -5.141, -14.46], [-5.028, 0.724, -13.79], [-1.628, -0.059, -13.743], [-3.078, -7.858, -13.727], [-4.032, -3.565, -13.697], [-8.531, 1.327, -13.677], [-6.45, -7.205, -13.649], [-10.055, -6.4, -13.602], [-7.546, -2.845, -13.602], [-8.165, 3.607, -13.026], [-4.559, 2.96, -13.031], [-2.574, -5.565, -12.945], [-6.882, -0.541, -12.908], [-6.094, -4.876, -12.85], [-9.644, -3.846, -12.649], [-3.696, -1.254, -12.684], [-5.036, -9.141, -12.698], [-7.881, 5.7, -12.285], [-3.19, 1.085, -12.203], [-6.586, 1.872, -12.167], [-8.069, -6.327, -12.216], [-4.531, -6.838, -12.177], [-2.153, -3.184, -12.112], [-5.601, -2.585, -12.026], [-8.825, -1.32, -12.008], [-4.12, -0.461, -10.358], [-5.937, -9.726, -10.129], [-5.992, -4.126, -10.057], [-9.974, -4.11, -10.052], [-2.057, -4.311, -9.967], [-6.006, 1.22, -9.921], [-4.1, -5.678, -9.962], [-8.066, -0.067, -9.937], [-8.025, -5.513, -9.87], [-7.992, 5.894, -9.816], [-6.021, 2.806, -8.045], [-6.062, -8.501, -8.026], [-2.034, -2.837, -8.005], [-5.97, -2.808, -7.982], [-10.02, -2.798, -7.994], [-3.986, -1.391, -8.056], [-8.022, 4.224, -8.039], [-8.038, -7.086, -8.015], [-4.04, -7.112, -7.991], [-8.013, -1.458, -7.954], [-4.01, 0.0, -6.015], [-6.015, -4.253, -6.015], [-8.019, -5.671, -6.015], [-6.015, 1.418, -6.015], [-4.01, -11.341, -6.015], [-2.005, -4.253, -6.015], [-4.01, -5.671, -6.015], [-2.005, 1.418, -6.015], [-8.019, 0.0, -6.015], [-10.024, -4.253, -6.015], [-6.015, -8.506, -4.01], [-4.01, -1.418, -4.01], [-6.015, -2.835, -4.01], [-8.019, -7.088, -4.01], [-10.024, -2.835, -4.01], [-8.019, 4.253, -4.01], [-2.005, -2.835, -4.01], [-4.01, -7.088, -4.01], [-6.015, 2.835, -4.01], [-8.019, -1.418, -4.01], [-4.01, -5.671, -2.005], [-2.005, 1.418, -2.005], [-4.01, 0.0, -2.005], [-6.015, -4.253, -2.005], [-8.019, 0.0, -2.005], [-10.024, -4.253, -2.005], [0.0, 0.0, -2.005], [-2.005, -4.253, -2.005], [-8.019, -5.671, -2.005], [-6.015, 1.418, -2.005], [-2.005, -2.835, 0.0], [-4.01, -7.088, 0.0], [-6.015, -8.506, 0.0], [-4.01, -1.418, 0.0], [-6.015, 2.835, 0.0], [-8.019, -1.418, 0.0], [-10.024, -2.835, 0.0], [-8.019, 4.253, 0.0], [-6.015, -2.835, 0.0], [-8.019, -7.088, 0.0], [0.0, 0.0, 2.005], [-2.005, -4.253, 2.005], [-4.01, -5.671, 2.005], [-6.015, -9.924, 2.005], [-8.019, -5.671, 2.005], [-6.015, 1.418, 2.005], [-8.019, 0.0, 2.005], [-10.024, -4.253, 2.005], [-4.01, 0.0, 2.005], [-6.015, -4.253, 2.005], [-10.024, -2.835, 4.01], [-8.019, 4.253, 4.01], [-2.005, -2.835, 4.01], [-4.01, -7.088, 4.01], [-6.015, -2.835, 4.01], [-8.019, -7.088, 4.01], [-6.015, 2.835, 4.01], [-8.019, -1.418, 4.01], [-6.015, -8.506, 4.01], [-4.01, -1.418, 4.01], [-8.019, 0.0, 6.015], [-10.024, -4.253, 6.015], [0.0, 0.0, 6.015], [-2.005, -4.253, 6.015], [-4.01, 0.0, 6.015], [-6.015, -4.253, 6.015], [-8.019, -5.671, 6.015], [-6.015, 1.418, 6.015], [-4.01, -5.671, 6.015], [-2.005, 1.418, 6.015], [-3.972, -7.218, 7.862], [-7.989, -1.457, 7.956], [-8.038, -7.142, 7.987], [-8.042, 4.32, 8.064], [-4.041, -1.3, 8.144], [-2.041, -2.722, 7.998], [-6.018, -8.516, 7.993], [-6.07, 2.858, 8.029], [-9.964, -2.896, 8.032], [-5.983, -2.856, 8.07], [-3.935, -5.68, 9.665], [-7.953, 0.104, 9.803], [-2.005, -4.239, 9.922], [-8.052, -5.879, 10.081], [-6.014, -4.47, 9.975], [-8.051, 5.746, 10.104], [-4.027, 0.343, 10.098], [-9.955, -4.324, 10.042], [-5.923, -9.668, 10.128], [-6.109, 1.697, 10.226], [-7.54, -1.762, 11.553], [-3.199, -6.895, 11.727], [-8.446, -7.353, 12.28], [-5.237, -8.446, 12.315], [-9.648, -3.405, 12.299], [-8.108, 4.532, 12.346], [-2.555, -4.43, 12.35], [-6.027, -3.962, 12.363], [-3.757, -0.435, 12.458], [-7.188, 0.493, 12.486], [-6.406, 2.695, 12.617], [-9.255, -0.959, 13.121], [-3.323, 1.903, 13.118], [-5.732, -1.63, 13.145], [-4.734, -5.922, 13.201], [-2.171, -2.249, 13.188], [-11.732, -4.591, 13.189], [-8.122, -5.234, 13.186], [-7.791, -2.924, 13.891], [-10.231, -6.474, 13.86], [-3.305, -7.965, 13.918], [-1.813, 0.014, 13.891], [-6.747, -7.197, 13.937], [-4.232, -3.592, 13.94], [-5.284, 0.656, 13.972], [-8.795, 1.38, 13.976], [-8.307, 3.639, 14.716], [-4.84, 2.934, 14.711], [-2.849, -5.583, 14.718], [-9.824, -4.191, 14.73], [-6.325, -4.857, 14.764], [-5.35, -9.139, 14.77], [-7.366, -0.644, 14.782], [-3.838, -1.342, 14.783], [-6.884, 1.728, 15.447], [-9.408, -1.843, 15.485], [-5.888, -2.538, 15.49], [-4.886, -6.811, 15.513], [-11.893, -5.401, 15.503], [-3.39, 1.015, 15.512], [-2.374, -3.243, 15.5], [-8.384, -6.102, 15.507], [-7.95, -3.742, 16.24], [-3.429, -8.726, 16.235], [-1.91, -0.914, 16.224], [-6.428, 4.046, 16.232], [-6.952, -8.013, 16.267], [-4.432, -4.46, 16.262], [-8.952, 0.495, 16.265], [-5.444, -0.209, 16.269], [-2.984, -6.393, 17.013], [-8.487, 2.827, 16.999], [-9.997, -4.983, 17.026], [-7.502, -1.433, 17.024], [-4.995, 2.119, 17.007], [-6.493, -5.695, 17.031], [-3.988, -2.144, 17.03], [-5.488, -9.95, 17.034], [-2.535, -4.089, 17.799], [-8.046, 5.122, 17.805], [-9.559, -2.673, 17.804], [-7.052, 0.884, 17.788], [-8.556, -6.925, 17.811], [-6.052, -3.385, 17.803], [-3.544, 0.163, 17.809], [-5.042, -7.64, 17.808], [-4.602, -5.327, 18.576], [-2.09, -1.777, 18.56], [-3.597, -9.58, 18.574], [-9.112, -0.364, 18.578], [-6.603, 3.186, 18.57], [-8.108, -4.614, 18.57], [-5.602, -1.076, 18.576], [-7.108, -8.875, 18.584], [-3.154, -7.254, 19.343], [-8.658, 1.967, 19.323], [-10.169, -5.839, 19.351], [-7.661, -2.289, 19.346], [-5.15, 1.25, 19.337], [-6.66, -6.553, 19.346], [-4.154, -2.997, 19.335], [-1.647, 0.536, 19.354], [-2.701, -4.919, 20.088], [-8.22, 4.278, 20.115], [-9.722, -3.515, 20.101], [-7.206, 0.036, 20.096], [-8.716, -7.771, 20.117], [-6.211, -4.224, 20.108], [-3.7, -0.684, 20.117], [-5.21, -8.483, 20.117], [-2.26, -2.612, 20.872], [-11.794, -4.755, 20.894], [-9.277, -1.215, 20.872], [-6.76, 2.339, 20.879], [-8.268, -5.466, 20.881], [-5.754, -1.915, 20.88], [-3.254, 1.621, 20.9], [-4.769, -6.168, 20.876], [-4.316, -3.845, 21.647], [-1.814, -0.318, 21.684], [-3.32, -8.128, 21.665], [-8.824, 1.11, 21.632], [-6.33, 4.64, 21.664], [-7.834, -3.163, 21.665], [-5.308, 0.39, 21.666], [-6.82, -7.41, 21.668]]}}, {"contact_face": "(110)", "contact_strains_percent": [-0.5, -2.6], "area_angstrom2": 68.2, "formula": "As42Ga42Ni68V20", "electron_barrier_eV": 0.68, "hole_barrier_eV": 0.54, "interface_energy_J_per_m2": 0.98, "k_mesh": [4, 4, 1], "largest_force_eV_per_angstrom": 0.063, "relaxation_settled": true, "thickest_mixed_layer_angstrom": 1.3, "contact_atoms": 88, "contact_atoms_over_3.6_angstrom_from_the_semiconductors": 53, "structure_from_the_learned_potential": {"lattice_angstrom": [[4.01, 5.671, 0.0], [-8.019, 5.671, 0.0], [-2.518, 3.458, 41.378]], "species": ["Ni", "Ni", "Ni", "Ni", "Ni", "Ni", "Ni", "Ni", "V", "V", "V", "Ni", "Ni", "V", "Ni", "Ni", "Ni", "Ni", "Ni", "Ni", "Ni", "Ni", "Ni", "Ga", "Ga", "Ga", "As", "As", "Ni", "Ni", "Ni", "As", "As", "Ga", "As", "As", "Ga", "Ga", "Ga", "Ga", "Ga", "As", "As", "As", "Ga", "As", "Ga", "As", "Ga", "As", "Ga", "As", "Ga", "As", "Ga", "As", "Ga", "As", "Ga", "As", "Ga", "As", "Ga", "As", "Ga", "As", "Ga", "As", "Ga", "As", "Ga", "As", "Ga", "As", "Ga", "As", "Ga", "As", "Ga", "As", "Ga", "As", "Ga", "As", "Ga", "As", "As", "As", "As", "Ga", "Ga", "Ga", "Ga", "Ga", "As", "As", "Ga", "As", "As", "Ga", "As", "Ga", "Ga", "As", "As", "Ga", "Ga", "As", "As", "Ga", "Ni", "Ni", "Ni", "Ni", "Ni", "Ni", "Ni", "Ni", "V", "Ni", "Ni", "V", "V", "V", "Ni", "Ni", "Ni", "Ni", "Ni", "Ni", "Ni", "Ni", "V", "V", "V", "V", "Ni", "Ni", "Ni", "Ni", "Ni", "Ni", "Ni", "Ni", "Ni", "Ni", "Ni", "Ni", "V", "V", "V", "V", "Ni", "Ni", "Ni", "Ni", "Ni", "Ni", "Ni", "Ni", "Ni", "Ni", "Ni", "Ni", "V", "V", "V", "V", "Ni", "Ni", "Ni", "Ni"], "cartesian_positions_angstrom": [[-5.51, 8.512, -16.129], [-7.527, 5.661, -16.111], [0.488, 4.249, -16.11], [-1.515, 1.412, -16.083], [-3.515, 7.076, -16.058], [-1.514, 5.651, -16.04], [-3.522, 2.821, -16.038], [-5.514, 4.247, -16.035], [0.564, 2.132, -14.907], [-3.496, 9.207, -14.867], [-3.503, 4.947, -14.812], [2.465, 4.996, -14.842], [-5.522, 6.388, -14.829], [0.43, 6.356, -14.804], [-1.487, 3.49, -14.776], [-1.529, 7.774, -14.767], [-7.54, 5.671, -13.648], [0.498, 4.214, -13.661], [-5.456, 8.586, -13.675], [-3.512, 2.793, -13.535], [-1.531, 5.577, -13.488], [-3.545, 7.045, -13.488], [-5.506, 4.284, -13.446], [-1.436, 1.396, -13.422], [-5.806, 6.677, -12.408], [-1.412, 7.676, -12.273], [-3.535, 9.319, -12.255], [-3.447, 4.808, -12.208], [0.625, 6.336, -12.181], [2.601, 4.877, -12.183], [-1.514, 3.358, -12.079], [0.577, 4.037, -11.426], [-1.935, 1.682, -10.347], [-4.168, 11.243, -10.162], [-6.053, 6.848, -9.992], [-1.994, 7.178, -9.91], [-3.927, 5.667, -9.893], [0.024, 5.892, -9.796], [-1.975, 2.811, -8.067], [-6.001, 8.468, -8.05], [-2.03, 8.592, -7.957], [-4.066, 9.938, -8.062], [0.046, 4.247, -7.993], [-3.967, 4.209, -7.976], [-4.01, 5.671, -6.015], [-2.005, 7.088, -6.015], [0.0, 0.0, -6.015], [-6.015, 7.088, -6.015], [0.0, 5.671, -6.015], [-2.005, 1.418, -6.015], [-2.005, 8.506, -4.01], [-4.01, 4.253, -4.01], [2.005, 2.835, -4.01], [-4.01, 9.924, -4.01], [-2.005, 2.835, -4.01], [0.0, 4.253, -4.01], [-4.01, 5.671, -2.005], [-2.005, 7.088, -2.005], [0.0, 0.0, -2.005], [-6.015, 7.088, -2.005], [0.0, 5.671, -2.005], [-2.005, 1.418, -2.005], [-2.005, 8.506, 0.0], [-4.01, 4.253, 0.0], [2.005, 2.835, 0.0], [-4.01, 9.924, 0.0], [-2.005, 2.835, 0.0], [0.0, 4.253, 0.0], [-4.01, 5.671, 2.005], [-2.005, 7.088, 2.005], [0.0, 0.0, 2.005], [-6.015, 7.088, 2.005], [0.0, 5.671, 2.005], [-2.005, 1.418, 2.005], [-2.005, 8.506, 4.01], [-4.01, 4.253, 4.01], [2.005, 2.835, 4.01], [-4.01, 9.924, 4.01], [-2.005, 2.835, 4.01], [0.0, 4.253, 4.01], [-4.01, 5.671, 6.015], [-2.005, 7.088, 6.015], [0.0, 0.0, 6.015], [-6.015, 7.088, 6.015], [0.0, 5.671, 6.015], [-2.005, 1.418, 6.015], [-3.988, 9.927, 7.997], [-0.02, 4.229, 7.996], [-4.014, 4.264, 8.074], [-5.993, 8.524, 7.997], [-2.034, 2.835, 7.999], [-2.0, 8.487, 8.069], [-3.966, 11.405, 9.939], [-0.086, 5.694, 9.949], [1.959, 7.014, 9.941], [-5.946, 7.081, 9.98], [-3.982, 5.62, 10.155], [-2.031, 7.125, 10.166], [-0.082, 4.123, 11.813], [-5.945, 8.685, 11.784], [-3.904, 10.032, 11.931], [-2.124, 2.754, 11.891], [-1.949, 8.536, 12.257], [-3.973, 4.302, 12.293], [1.923, 7.086, 14.042], [-3.921, 11.161, 14.101], [-0.251, 4.384, 14.185], [-5.859, 8.137, 14.17], [-2.001, 7.739, 14.894], [-4.029, 4.862, 14.92], [0.005, 2.047, 15.262], [1.968, 4.844, 15.291], [0.006, 6.393, 15.333], [-4.024, 9.095, 15.364], [-6.022, 6.185, 15.38], [-2.071, 3.449, 15.378], [-3.915, 6.932, 16.375], [-0.128, 8.483, 16.43], [-1.979, 5.576, 16.522], [-4.035, 11.227, 16.588], [-0.025, 4.174, 16.587], [-2.054, 9.803, 16.585], [1.992, 6.992, 16.607], [-6.023, 8.407, 16.632], [-4.025, 4.88, 17.776], [-0.019, 2.03, 17.813], [-6.012, 6.291, 17.823], [1.984, 4.866, 17.833], [-0.017, 6.313, 17.814], [-2.051, 3.443, 17.816], [-2.033, 7.692, 17.827], [-4.032, 9.093, 17.841], [-0.029, 8.428, 19.014], [-0.03, 4.16, 19.047], [-4.027, 11.248, 19.055], [-4.032, 6.982, 19.027], [-2.029, 5.575, 19.031], [1.984, 6.997, 19.07], [-6.04, 8.409, 19.086], [-2.022, 9.83, 19.051], [-2.027, 3.453, 20.304], [1.985, 4.869, 20.321], [-6.037, 6.282, 20.323], [-2.029, 7.703, 20.306], [-4.031, 4.87, 20.3], [-0.023, 6.288, 20.3], [-0.021, 2.031, 20.321], [-4.028, 9.12, 20.324], [-2.028, 9.828, 21.566], [-2.027, 5.579, 21.534], [1.984, 6.993, 21.56], [-6.034, 8.411, 21.58], [-4.034, 6.994, 21.558], [-0.023, 8.414, 21.538], [-0.019, 4.159, 21.556], [-4.031, 11.244, 21.575], [-4.033, 4.871, 22.793], [-0.02, 6.288, 22.785], [-0.016, 2.033, 22.821], [-4.032, 9.118, 22.826], [-6.037, 6.286, 22.824], [-2.029, 7.705, 22.794], [-2.024, 3.451, 22.786], [1.985, 4.864, 22.818], [-4.029, 11.245, 24.106], [-4.042, 6.986, 24.093], [-0.021, 8.428, 24.051], [-0.021, 4.157, 24.069], [-6.036, 8.408, 24.083], [-2.03, 9.835, 24.062], [-2.031, 5.578, 24.032], [1.995, 6.994, 24.043]]}, "structure_relaxed_in_r2scan": {"lattice_angstrom": [[4.01, 5.671, 0.0], [-8.019, 5.671, 0.0], [-2.518, 3.464, 41.395]], "species": ["Ni", "Ni", "Ni", "Ni", "Ni", "Ni", "Ni", "Ni", "V", "V", "V", "Ni", "Ni", "V", "Ni", "Ni", "Ni", "Ni", "Ni", "Ni", "Ni", "Ni", "Ni", "Ga", "Ga", "Ga", "As", "As", "Ni", "Ni", "Ni", "As", "As", "Ga", "As", "As", "Ga", "Ga", "Ga", "Ga", "Ga", "As", "As", "As", "Ga", "As", "Ga", "As", "Ga", "As", "Ga", "As", "Ga", "As", "Ga", "As", "Ga", "As", "Ga", "As", "Ga", "As", "Ga", "As", "Ga", "As", "Ga", "As", "Ga", "As", "Ga", "As", "Ga", "As", "Ga", "As", "Ga", "As", "Ga", "As", "Ga", "As", "Ga", "As", "Ga", "As", "As", "As", "As", "Ga", "Ga", "Ga", "Ga", "Ga", "As", "As", "Ga", "As", "As", "Ga", "As", "Ga", "Ga", "As", "As", "Ga", "Ga", "As", "As", "Ga", "Ni", "Ni", "Ni", "Ni", "Ni", "Ni", "Ni", "Ni", "V", "Ni", "Ni", "V", "V", "V", "Ni", "Ni", "Ni", "Ni", "Ni", "Ni", "Ni", "Ni", "V", "V", "V", "V", "Ni", "Ni", "Ni", "Ni", "Ni", "Ni", "Ni", "Ni", "Ni", "Ni", "Ni", "Ni", "V", "V", "V", "V", "Ni", "Ni", "Ni", "Ni", "Ni", "Ni", "Ni", "Ni", "Ni", "Ni", "Ni", "Ni", "V", "V", "V", "V", "Ni", "Ni", "Ni", "Ni"], "cartesian_positions_angstrom": [[-5.512, 8.504, -16.134], [-7.531, 5.658, -16.112], [0.489, 4.245, -16.114], [-1.517, 1.405, -16.086], [-3.509, 7.072, -16.059], [-1.509, 5.646, -16.033], [-3.524, 2.811, -16.038], [-5.515, 4.234, -16.038], [0.553, 2.137, -14.879], [-3.49, 9.202, -14.872], [-3.507, 4.944, -14.814], [2.455, 4.992, -14.839], [-5.518, 6.373, -14.848], [0.443, 6.353, -14.782], [-1.488, 3.482, -14.769], [-1.526, 7.763, -14.764], [-7.535, 5.682, -13.657], [0.47, 4.216, -13.636], [-5.49, 8.57, -13.697], [-3.508, 2.784, -13.517], [-1.54, 5.573, -13.482], [-3.563, 7.051, -13.481], [-5.482, 4.289, -13.45], [-1.427, 1.39, -13.377], [-5.806, 6.668, -12.414], [-1.406, 7.663, -12.252], [-3.498, 9.278, -12.3], [-3.439, 4.814, -12.207], [0.625, 6.302, -12.19], [2.641, 4.861, -12.215], [-1.487, 3.38, -12.063], [0.665, 3.972, -11.416], [-1.959, 1.744, -10.31], [-4.214, 11.271, -10.181], [-6.077, 6.837, -9.989], [-2.006, 7.162, -9.885], [-3.935, 5.656, -9.888], [0.029, 5.885, -9.82], [-1.974, 2.821, -8.056], [-6.003, 8.457, -8.056], [-2.045, 8.602, -7.955], [-4.081, 9.95, -8.064], [0.05, 4.252, -7.99], [-3.976, 4.21, -7.956], [-4.01, 5.671, -6.015], [-2.005, 7.088, -6.015], [0.0, 0.0, -6.015], [-6.015, 7.088, -6.015], [0.0, 5.671, -6.015], [-2.005, 1.418, -6.015], [-2.005, 8.506, -4.01], [-4.01, 4.253, -4.01], [2.005, 2.835, -4.01], [-4.01, 9.924, -4.01], [-2.005, 2.835, -4.01], [0.0, 4.253, -4.01], [-4.01, 5.671, -2.005], [-2.005, 7.088, -2.005], [0.0, 0.0, -2.005], [-6.015, 7.088, -2.005], [0.0, 5.671, -2.005], [-2.005, 1.418, -2.005], [-2.005, 8.506, 0.0], [-4.01, 4.253, 0.0], [2.005, 2.835, 0.0], [-4.01, 9.924, 0.0], [-2.005, 2.835, 0.0], [0.0, 4.253, 0.0], [-4.01, 5.671, 2.005], [-2.005, 7.088, 2.005], [0.0, 0.0, 2.005], [-6.015, 7.088, 2.005], [0.0, 5.671, 2.005], [-2.005, 1.418, 2.005], [-2.005, 8.506, 4.01], [-4.01, 4.253, 4.01], [2.005, 2.835, 4.01], [-4.01, 9.924, 4.01], [-2.005, 2.835, 4.01], [0.0, 4.253, 4.01], [-4.01, 5.671, 6.015], [-2.005, 7.088, 6.015], [0.0, 0.0, 6.015], [-6.015, 7.088, 6.015], [0.0, 5.671, 6.015], [-2.005, 1.418, 6.015], [-3.985, 9.933, 7.995], [-0.018, 4.232, 7.996], [-4.013, 4.262, 8.062], [-5.992, 8.526, 7.998], [-2.032, 2.832, 7.999], [-2.003, 8.486, 8.069], [-3.962, 11.409, 9.935], [-0.088, 5.688, 9.953], [1.959, 7.01, 9.934], [-5.945, 7.09, 9.977], [-3.99, 5.615, 10.138], [-2.035, 7.124, 10.153], [-0.091, 4.119, 11.809], [-5.946, 8.696, 11.787], [-3.905, 10.039, 11.916], [-2.126, 2.742, 11.895], [-1.961, 8.515, 12.261], [-3.98, 4.3, 12.26], [1.937, 7.082, 14.049], [-3.929, 11.172, 14.092], [-0.275, 4.401, 14.189], [-5.872, 8.175, 14.179], [-2.006, 7.737, 14.881], [-4.022, 4.858, 14.852], [0.01, 2.044, 15.29], [1.965, 4.835, 15.305], [0.006, 6.406, 15.325], [-4.014, 9.108, 15.358], [-6.03, 6.182, 15.354], [-2.065, 3.445, 15.378], [-3.917, 6.921, 16.338], [-0.13, 8.493, 16.419], [-1.986, 5.577, 16.476], [-4.027, 11.236, 16.595], [-0.024, 4.169, 16.608], [-2.037, 9.816, 16.566], [1.991, 6.996, 16.628], [-6.021, 8.407, 16.654], [-4.018, 4.885, 17.781], [-0.016, 2.029, 17.818], [-6.002, 6.29, 17.818], [1.985, 4.866, 17.84], [-0.024, 6.315, 17.808], [-2.055, 3.45, 17.815], [-2.034, 7.692, 17.813], [-4.02, 9.095, 17.836], [-0.028, 8.422, 19.006], [-0.026, 4.164, 19.048], [-4.021, 11.245, 19.05], [-4.023, 6.987, 19.024], [-2.017, 5.576, 19.04], [1.985, 6.995, 19.081], [-6.036, 8.411, 19.099], [-2.022, 9.83, 19.056], [-2.028, 3.451, 20.303], [1.99, 4.87, 20.329], [-6.032, 6.284, 20.325], [-2.027, 7.704, 20.3], [-4.029, 4.871, 20.291], [-0.02, 6.287, 20.303], [-0.019, 2.03, 20.327], [-4.025, 9.124, 20.327], [-2.025, 9.831, 21.575], [-2.026, 5.579, 21.537], [1.987, 6.996, 21.571], [-6.031, 8.411, 21.589], [-4.032, 6.996, 21.561], [-0.019, 8.415, 21.543], [-0.018, 4.157, 21.562], [-4.026, 11.249, 21.585], [-4.032, 4.872, 22.808], [-0.021, 6.284, 22.794], [-0.012, 2.034, 22.836], [-4.03, 9.121, 22.837], [-6.032, 6.289, 22.838], [-2.029, 7.706, 22.799], [-2.024, 3.452, 22.8], [1.985, 4.862, 22.829], [-4.028, 11.247, 24.126], [-4.039, 6.991, 24.116], [-0.022, 8.422, 24.064], [-0.019, 4.156, 24.088], [-6.029, 8.41, 24.092], [-2.03, 9.835, 24.074], [-2.029, 5.581, 24.045], [1.994, 6.994, 24.044]]}}], "notes_on_the_results": {"notes": ["the search could add or remove atoms at the chemical potentials given, as if from a reservoir, and the interface energy includes what that gained; had the two crystals been their only source, with pure elements left over, the same cells would give 1.06 J/m², or less if those elements reacted in turn", "the calculated gap is 0.2 to 0.4 eV narrower than the measured one"]}, "run_times": ["structure search with the learned potential PET-MAD, 5 runs (108 to 264 atoms): 582 to 1,365 s each on 16 vCPUs (AMD EPYC, Intel Xeon).", "r²SCAN relaxation in our DFT code (264 atoms): 381 s on 60 vCPUs (AMD EPYC).", "r²SCAN single point in our DFT code (264 atoms): 1,901 s on 60 vCPUs (AMD EPYC).", "r²SCAN relaxation in our DFT code (172 atoms): 255 s on 16 vCPUs (AMD EPYC).", "r²SCAN single point in our DFT code (172 atoms): 279 s on 60 vCPUs (AMD EPYC)."]}